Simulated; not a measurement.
{"formula": "K2WO4", "space_group": "C2/m", "property": "relaxed structure and ground state", "method": {"name": "vdW-DF-cx", "program": "VASP 6.6.1", "in_general": "The crystal is relaxed with density functional theory in VASP, a plane-wave PAW code, using vdW-DF-cx, a nonlocal van der Waals functional, with spin. DFT starts from a learned potential's guess (PET-MAD or PET-OMat) where that lies near the starting structure, and from the starting structure too where the guess goes far. A few collinear magnetic orders are tried wherever a moment survives, and the relaxation keeps the starting symmetry unless such an order lowers it. All this is at 0 K, for perfectly ordered crystals, without zero-point energy, spin–orbit coupling or a Hubbard U. VASP gives the energies, forces and stresses, and our own optimiser moves the atoms and the cell, with the stress corrected for the finite cutoff."}, "values": {"volume_Å3_per_atom": 18.38, "density_g_per_cm3": 4.21, "formation_energy_eV_per_atom": -2.27, "band_gap_eV": 4.73, "least_direct_gap_eV": 4.92, "magnetic_order": "none"}, "structure": {"cell": {"a": 12.386, "b": 6.107, "c": 7.551, "beta": 115.7}, "sites": [["K", "4i", 0.009, 0, 0.2347], ["K", "4i", 0.3436, 0, 0.2515], ["W", "4i", 0.3249, 0, 0.7743], ["O", "4i", 0.1672, 0, 0.6164], ["O", "4i", 0.413, 0, 0.6384], ["O", "8j", 0.1417, 0.261, 0.0739]], "relaxed_in": "vdW-DF-cx", "starting_structure": "a measured one from the Crystallography Open Database", "before_relaxation": {"space_group": "C2/m", "cell": {"a": 12.39, "b": 6.105, "c": 7.56, "beta": 115.96}, "sites": [["K", "4i", 0.01, 0, 0.235], ["K", "4i", 0.346, 0, 0.259], ["W", "4i", 0.3245, 0, 0.7725], ["O", "4i", 0.164, 0, 0.623], ["O", "4i", 0.416, 0, 0.649], ["O", "8j", 0.141, 0.261, 0.074]]}}, "measured": ["Measured at an unlisted temperature: a = 12.390 Å, b = 6.105 Å, c = 7.560 Å and β = 115.96° (Koster et al., Acta Crystallographica B 25, 1704, 1969; COD 2107025). The relaxed volume is 0.1% larger. In the measured cell, the relaxed fractional coordinates put every atom within 0.08 Å of its measured place."], "notes_on_the_results": {"notes": ["Relaxed K₂WO₄: space group C2/m, 14 atoms in the primitive cell, 18.38 Å³ per atom, 4.21 g/cm³", "Neighbours: K1 has 8 O at 2.69 to 3.22 Å. K2 has 8 O at 2.66 to 3.23 Å. W has 4 O at 1.79 Å [WO₄ tetrahedron]. O1 has 1 W at 1.79 Å and 4 K (1 at 2.69, 1 at 2.86 and 2 at 3.23 Å). O2 has 1 W at 1.79 Å and 4 K (1 at 2.66, 1 at 2.76 and 2 at 3.22 Å). O3 has 1 W at 1.79 Å and 4 K (2 at 2.77, 1 at 2.91 and 1 at 2.93 Å). The shortest K–K distance is 3.45 Å and K–W 3.51 Å.", "Formation energy: −2.270 eV per atom, from bcc K (space group Im-3m), bcc W (space group Im-3m) and O₂ molecules.", "Magnetism: no moments survive from a start with parallel spins.", "Band gap (vdW-DF-cx): 4.73 eV, indirect, from the zone-boundary point k = (1, 0, −0.5) to Γ. The least direct gap is 4.92 eV, at Γ. Here k is in the reciprocal axes of the conventional cell."]}, "run_times": {"this_calculation": ["VASP, vdW-DF-cx single point, 2 runs (14 atoms): 2.1 min (3×3×3 k-mesh, spin-polarised, light settings) and 2.8 min (72 k-points) on 16 vCPUs (AMD EPYC).", "The learned potential PET-OMat, finite-difference Hessian to precondition DFT's relaxation (14 atoms): 11 s on 4 vCPUs (AMD EPYC).", "VASP, vdW-DF-cx relaxation (14 atoms, 3×3×3 k-mesh, 4 steps): 4.1 min on 16 vCPUs (AMD EPYC).", "VASP, vdW-DF-cx single point with band energies (14 atoms, 36 k-points, bands at 99 k-points): 4.7 min on 16 vCPUs (AMD EPYC).", "Together these used 3.7 vCPU-hours."]}}